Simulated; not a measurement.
{"fragment": "NH2", "formula": "H2N", "face": "Mo(110)", "about": "Part of a network of reactions for the thermal atomic layer deposition of Mo on itself. The slab was cut from the crystal at rev-vdW-DF2's lattice (a = 3.149 Å), and is 6.7 Å thick, with its lowest 50% of atoms held. In rev-vdW-DF2's tests of this slab with Cl, CO and an adatom, a finer k-mesh than the energies' moved an energy of adsorption by up to 0.03 eV (1.5%), a wider cell (where the site was the same) by 0.02 eV (0.8%), and more held layers by 0.02 eV (0.9%), where the percentages are of those energies' mean size. ", "method": "Plane-wave PAW DFT. rev-vdW-DF2 made the structures and vibrations, from starts that learned potentials proposed, and r²SCAN+rVV10, optB88-vdW and RPBE are single points on those structures. optB88-vdW is close kin to rev-vdW-DF2, so their agreement shows little, and RPBE has no dispersion, so it binds large fragments too weakly. A star marks what is adsorbed. Each fragment is alone in its cell on a clean face, where a film that grows is crowded and rough. Energies are electronic, with no zero-point energy unless they say so. The slab is Mo64, with its lowest 32 atoms held, in a cell of 1.12 nm² by 22.5 Å, with a dipole correction. Its k-mesh is 2×2 shifted for structures and 3×3 for energies, which are extrapolated from a Gaussian smearing of 0.2 eV. Each energy had a search for lower electronic states. rev-vdW-DF2's also tested for a magnet, and the other methods have spin only where it found one. Free molecules and solids were relaxed in rev-vdW-DF2 too, in cells and meshes of their own, and each method has one cutoff for them and the slab. Atoms count as bonded within 1.22 times the sum of their covalent radii plus 0.1 Å, and hollows of different stacking aren't told apart. Wavenumbers are with the slab held still, so by the reduced mass the stretch of a bond to one of its atoms is too low, by up to about half where that atom is much the lighter.", "search": "The learned potential PET-MAD relaxed 32 starts, which were made by docking it at random sites. It then tried 16 changes to the lowest. Another learned potential relaxed 48 more starts. DFT relaxed 3 of the proposed structures.", "known_errors": ["Against 9 binding energies of H, O and small molecules on Ru, Rh and Ir, derived from measurements, the mean absolute error was 0.33 eV (29% of the mean size) in rev-vdW-DF2, 0.49 (43%) in r²SCAN+rVV10, 0.33 (29%) in optB88-vdW and 0.29 (25%) in RPBE. In rev-vdW-DF2, all of them were too strong. RPBE's error is mostly that of NH₃ and two alkanes, which it binds too weakly or not at all. In rev-vdW-DF2, 7 differences between them of over 0.2 eV (0.61 on average) were 25% off, and 100% had the right sign. So rev-vdW-DF2 missed our pass mark (0.2 eV and 25%, with differences under 50% off and 85% right in sign). Trends between faces are barely tested. No measured case had a halogen, a precursor or a large ligand, or was on Mo or a compound.", "A random 75 early fragments were searched again, about three times as hard and from another seed. In rev-vdW-DF2 that found a state over 0.1 eV lower (3% of a mean formation energy) in 6 of them, by at most 0.8 eV. The larger ones among them had had about 50 to 65 starts on PET-MAD, where later ones have 112."], "formation_energy_eV": {"reaction": "NH3(g) → NH2* + 0.5 H2(g)", "rev-vdW-DF2": -1.24, "r²SCAN+rVV10": -1.3, "optB88-vdW": -1.27, "RPBE": -0.73, "range": "0.57 eV, 50% of their mean size (0.06 eV without RPBE)", "signs": "agree"}, "in_rev-vdW-DF2": {"bonded": "N to 2 Mo", "bonds_to_the_slab_Å": {"N1–Mo(s)": [2.17, 2.17]}, "own_bonds_Å": {"N1–H2": 1.02, "N1–H3": 1.02}, "bader_charge_e": -0.51, "bader_charges_e": {"N1": -1.21, "H2": 0.35, "H3": 0.35}, "work_function_eV": {"clean": 4.84, "with_it": 4.52}, "d_band_centre_of_the_bonded_atoms_when_clean_eV": -0.21, "largest_move_of_a_slab_atom_Å": 0.1, "wavenumbers_cm-1": "140 302 470 608 629 691 1497 3319 3397", "poses_and_their_eV_above_it_on_the_structures_mesh": [["N to 2 Mo", 0.0], ["N to 1 Mo", 0.65]], "structure_Å": "N1 0.00 0.00 1.76; H2 0.05 -0.83 2.37; H3 -0.05 0.82 2.37; Mo(s) -1.38 0.05 0.09; Mo(s) 1.38 -0.04 0.09"}, "run_times": ["a search for a fragment's poses with the learned potential PET-MAD (67 atoms): 61 s on 16 vCPUs (AMD EPYC).", "relaxations with a learned potential, and not DFT (67 atoms): 4 s on one shared H100.", "rev-vdW-DF2 relaxation of a slab, 4 runs (64 to 67 atoms): 29 to 70 s each on 16 vCPUs (AMD EPYC).", "rev-vdW-DF2 single point on a slab, with a search for lower electronic states, 3 runs (64 to 67 atoms): 19 to 242 s each on 16 vCPUs (AMD EPYC).", "r²SCAN+rVV10 single point on a slab, with a search for lower electronic states, 2 runs (64 to 67 atoms): 99 to 123 s each on 16 vCPUs (AMD EPYC).", "optB88-vdW single point on a slab, with a search for lower electronic states, 2 runs (64 to 67 atoms): 37 to 42 s each on 16 vCPUs (AMD EPYC).", "RPBE single point on a slab, with a search for lower electronic states, 2 runs (64 to 67 atoms): 32 to 33 s each on 16 vCPUs (AMD EPYC).", "rev-vdW-DF2 force constants of an adsorbate by finite differences in the DFT code (67 atoms): 202 s on 16 vCPUs (AMD EPYC)."]}